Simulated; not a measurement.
{"formula": "K2AgMoBr6", "space_group": "R-3m", "property": "magnetic ground state among collinear orders", "method": {"name": "r²SCAN+U+rVV10 (U = 2.7 eV on Mo)", "program": "dft", "known_error": "On oxides and halides with a U in our tests, it told rightly whether a magnet has a net moment or is an antiferromagnet in 158 of 184, missed measured ordered moments by 0.3 μB on average, and gave an order to 10 of 11 that really have none. Its competing phases and elements may have used any of our builds. Put on one zero, their energies agreed within 0.13 meV per atom in nine of ten, but about one magnetic run in fifty ended in another state."}, "notes": ["The moments are spins alone, and a site's is that within a sphere whose radius is about 0.4 of its atom's shortest bond. That holds only a third to three quarters of a 4d or 5d ion's spin.", "A label such as Mo1 counts that element's sites, in the structure's order."], "caution": "Some of these results are doubtful; see the notes after them.", "structure": {"cell": {"a": 7.456, "c": 38.832}, "sites": [["K", "6c", 0, 0, 0.1274], ["K", "6c", 0, 0, 0.3022], ["Ag", "6c", 0, 0, 0.4168], ["Mo", "3a", 0, 0, 0], ["Mo", "3b", 0, 0, 0.5], ["Br", "18h", 0.1637, 0.8363, 0.0394], ["Br", "18h", 0.1691, 0.8309, 0.462]], "relaxed_in": "r²SCAN+U+rVV10 (U = 2.7 eV on Mo)", "starting_structure": "a calculated one from the Alexandria database"}, "values": {"magnetic_order": "antiferromagnetic", "kind_of_order_is_decided_in_this_method": true, "net_moment_μB_per_formula_unit": 0.0, "site_moments_μB": {"Mo1": [2.32, -2.32], "Mo2": [2.33, -2.33]}, "list_of_orders": [{"order": "the ground state's order (spins opposed in 2/3 of the Mo1–Mo1 pairs at 7.46 Å, 2/3 of the Mo2–Mo2 pairs at 7.46 Å and 1/3 of the Mo1–Mo2 pairs at 7.77 Å)", "energy_meV_per_magnetic_atom": -2.6}, {"order": "spins opposed in 2/3 of the Mo1–Mo1 pairs at 7.46 Å, 2/3 of the Mo2–Mo2 pairs at 7.46 Å and half of the Mo1–Mo2 pairs at 7.77 Å", "energy_meV_per_magnetic_atom": -2.4}, {"order": "spins opposed in 2/3 of the Mo1–Mo1 pairs at 7.46 Å, 2/3 of the Mo2–Mo2 pairs at 7.46 Å and 2/3 of the Mo1–Mo2 pairs at 7.77 Å", "energy_meV_per_magnetic_atom": -2.2}, {"order": "parallel spins", "energy_meV_per_magnetic_atom": 0}]}, "ground_state": {"method": "r²SCAN+U+rVV10", "program": "dft", "energy_above_hull_meV_per_atom": 30}, "notes_on_the_results": {"notes": ["By their coarse meshes of k-points, the list's energies can be several meV off.", "Spins are opposed in 2/3 of the Mo1–Mo1 pairs at 7.46 Å and in 2/3 of the Mo2–Mo2 pairs at 7.46 Å. The spins form alternating (012) layers, 6.1 Å apart. With its spins parallel, the net moment is 3.00 μB per formula unit, which counts the spin outside the spheres too.", "This is the lowest state found from eight collinear starts. The list's distances and energies, per Mo, are from rougher runs with fewer k-points, on the structure relaxed from parallel spins. With the full k-points, and relaxed only where that promised a gain, this state lies 2.6 meV per Mo below parallel spins. Relaxing this order promised next to no gain, so its structure is the one to which the parallel start relaxed. The list leaves out further states, from −1.1 up.", "The gap in r²SCAN+U+rVV10 may be too narrow, but a U on Mo or W can also open a gap in a crystal that is really a metal."]}}